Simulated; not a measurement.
{"material": "amorphous Zn₅₆Sn₂₄Ga₂₀ oxide", "nominal_atomic_percent": {"Ga": 8.55, "O": 57.26, "Sn": 10.26, "Zn": 23.93}, "how_its_cells_were_made": "The learned potential PET-MAD-S 1.6 cooled 6 melts of about 98 atoms (starting temperature 3200 to 3600 K) at 69 to 230 K/ps, with its pressure corrected to DFT's, to 45% of their starting temperature, and then to 300 K in a few ps. VASP, in r²SCAN+rVV10 without spin, then relaxed each glass's atoms and volume at 0 K. Springs kept the hot anions from pairing. So fast a quench leaves more disorder than a real glass has, and the composition may really crystallise or unmix.", "cell": "Number 4 of 6. One cell's values scatter about the glass's.", "atoms_in_the_cell": {"Ga": 8, "O": 55, "Sn": 10, "Zn": 23}, "structure": {"method": "A learned potential's quench, last relaxed in r²SCAN+rVV10 by our DFT code.", "cubic_cell_side_angstrom": 10.532, "positions_angstrom": {"Ga": [[3.74, 5.19, 4.96], [10.14, 1.38, 0.52], [3.1, 3.03, 3.6], [3.49, 8.94, 2.59], [9.21, 4.44, 0.3], [7.45, 7.24, 10.49], [0.87, 2.1, 5.6], [8.32, 9.87, 1.82]], "O": [[2.96, 2.17, 9.96], [7.06, 8.63, 1.12], [0.38, 6.14, 3.64], [5.55, 6.38, 2.37], [9.09, 4.76, 9.01], [5.56, 1.85, 10.24], [3.3, 4.81, 3.22], [7.88, 9.16, 3.63], [8.74, 2.71, 0.73], [7.56, 2.28, 8.15], [3.16, 5.01, 0.1], [1.13, 2.21, 1.42], [8.81, 3.99, 3.24], [8.6, 7.89, 9.16], [0.58, 9.78, 8.06], [9.73, 0.61, 2.46], [8.09, 5.79, 0.97], [0.32, 4.87, 1.05], [7.09, 0.82, 2.2], [4.12, 3.26, 5.23], [0.32, 0.42, 5.21], [7.04, 6.05, 7.68], [4.84, 8.95, 3.8], [3.25, 10.22, 8.16], [6.3, 10.13, 9.06], [5.7, 7.22, 9.87], [10.02, 8.52, 2.22], [5.82, 4.08, 0.93], [3.88, 1.98, 2.31], [2.2, 5.12, 5.94], [10.36, 8.4, 4.98], [0.14, 1.99, 9.27], [9.91, 2.89, 6.34], [5.56, 8.44, 7.05], [4.94, 6.23, 5.81], [2.68, 7.43, 2.08], [8.94, 10.49, 0.03], [1.25, 10.49, 10.51], [9.52, 5.86, 6.07], [3.28, 7.2, 8.42], [0.72, 7.42, 10.41], [7.08, 4.05, 5.95], [2.14, 10.25, 2.9], [4.62, 4.45, 8.16], [7.56, 6.38, 3.97], [6.14, 3.31, 3.34], [0.69, 7.04, 7.65], [5.55, 0.69, 5.87], [1.34, 2.93, 4.05], [7.83, 1.61, 4.84], [4.08, 9.96, 1.1], [8.24, 10.04, 6.68], [1.46, 4.39, 8.71], [2.44, 8.02, 5.62], [2.04, 2.09, 7.03]], "Sn": [[0.88, 6.65, 5.59], [5.82, 2.14, 1.66], [1.76, 6.27, 9.25], [6.04, 2.52, 5.25], [0.3, 9.85, 3.55], [6.99, 5.04, 2.54], [4.5, 3.59, 9.95], [1.72, 0.86, 8.66], [2.59, 0.83, 1.16], [5.14, 6.64, 8.0]], "Zn": [[9.28, 6.46, 7.95], [5.04, 10.44, 7.57], [8.96, 4.23, 5.2], [6.96, 6.04, 5.73], [2.25, 8.69, 7.45], [8.51, 1.47, 6.72], [10.3, 3.51, 8.14], [7.38, 8.94, 7.99], [9.15, 7.41, 3.73], [4.36, 8.19, 5.46], [2.82, 3.85, 7.3], [0.31, 4.29, 2.95], [10.29, 9.05, 9.8], [5.4, 9.2, 10.47], [3.83, 5.95, 1.69], [8.55, 2.05, 3.03], [6.36, 8.03, 3.0], [10.08, 9.6, 6.49], [7.1, 10.24, 4.98], [7.45, 1.09, 9.65], [0.8, 7.0, 1.8], [7.38, 4.13, 7.98], [1.56, 3.61, 0.11]]}}, "density": {"method": "The volume that VASP's r²SCAN+rVV10 gave after the learned potential's quench.", "known_error": "It was 4% from the measured density (root mean square) in 45 oxide glasses and dense films.", "g_per_cm3": 5.87}, "thermal_conductivity": {"method": "Calculated by the harmonic theory of Allen and Feldman, in r²SCAN+rVV10 without spin, by our plane-wave PAW DFT code. That relaxed the cell's atoms again at its volume, to 0.003 eV/Å, and found its force constants by perturbation theory, at 500 eV and Γ. They were interpolated to 4×4×4 wavevectors, with the long-ranged forces of the Born charges. A mode's diffusivity sums its couplings to the others by the heat flux, and we gave that sum's delta function a Gaussian's standard deviation of 1 meV, which is four spacings of the lower half of the modes. The modes have Bose–Einstein statistics, and the structure is frozen at every temperature. Anharmonicity, the long free paths of sound waves, any electrons' heat and a film's interfaces are left out.", "known_error": "It usually reads low, and it failed its check on films. For about 55 bulk oxide glasses at room temperature, it gave a median 0.8 of the measured value, and 0.65 to 1.1 for eight in ten. About a quarter of those were measured as diffusivities, which we multiplied by our own heat capacities. For 19 oxide and nitride films the median was 0.8 too, but that range was 0.5 to 1.6, and it predicted the changes between one laboratory's films no better than assuming none. In–Zn and In–Ga–Zn oxides read 0.45 to 0.75, and no oxide of Hf or Zr could be checked. Other temperatures are nearly unchecked, and the cold values can be much lower still, as Si₃N₄'s was at 100 K.", "at_300_k_w_per_m_k": 0.811, "along_x_y_and_z_at_300_k_w_per_m_k": [0.783, 0.838, 0.811], "by_temperature_w_per_m_k": {"100 K": 0.465, "150 K": 0.606, "200 K": 0.701, "250 K": 0.766, "300 K": 0.811, "400 K": 0.865, "500 K": 0.895, "600 K": 0.912}}, "dielectric_response": {"method": "Perturbation theory in r²SCAN+rVV10 by our DFT code, on a shifted 2×2×2 mesh, with the ions' part from the harmonic modes at Γ. One soft mode can dominate that part in a cell.", "known_error": "These weren't themselves checked against measurements. In 356 oxide cells both constants were a median 2% above those of a method in VASP, whose static constant erred by about 25% against measured oxides. That one was 1.6 to 1.8 times too high for five of nine films with much La or Zr, and only 0.4 to 0.6 of the four highest measured constants, those of Nb₂O₅, SrTa₂O₆, LaLuO₃ and a bismuth borate.", "electronic_dielectric_constant": 4.17, "static_dielectric_constant": 13.2, "mean_born_charges_e": {"Ga": 2.91, "O": -2.04, "Sn": 3.89, "Zn": 2.16}}, "notes_on_the_results": {"remarks": ["1 of the 6 melts showed Bragg peaks at first, and ended amorphous only when cooled again, faster."]}, "run_times": ["r²SCAN+rVV10 relaxation, perturbation theory with a field and Allen–Feldman sums in our DFT code (96 atoms): 557 s on 16 vCPUs (AMD EPYC)."]}